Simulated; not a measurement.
{"formula": "BaCu(CO3)F2", "space_group": "Pbcm", "property": "vacancy", "of": {"defect": "O vacancy", "site": ["O", "4d", 0.1185, 0.803, 0.25], "charge": 0}, "method": {"name": "r²SCAN supercell, relaxed in a fixed cell", "program": "dft", "known_error": "In 25 pure metals the vacancy's energy was 0.3 eV from the measured one on average and up to 1.1 eV off, and O's in twelve oxides 0.8 eV and up to 1.9; no alloy or metallic compound was checked, and of magnetic compounds only two oxides, whose O vacancies were 0.3 and 0.9 eV too high."}, "notes": ["It is in a ferromagnetic supercell of 128 atoms that repeats every 12.8 Å.", "In the compound the chemical potential of O is at most its element's, and wherever it is lower, the vacancy costs less by as much.", "Only the neutral defect was calculated, though in a crystal with a gap a charged one may cost less.", "An element's sites are numbered in the order in which the structure lists them.", "The remaining notes are on the crystal's structure and ground state.", "r²SCAN can choose the wrong magnetic order, or give one to a crystal that really has none."], "caution": "Some of these results are doubtful; see the notes after them.", "values": {"formation_energy_with_its_atom_put_in_its_element_eV": 3.8, "the_same_with_no_atom_moved_eV": 4.74, "element_as": "O₂ molecules", "change_of_net_moment_muB": -2.0}, "structure": {"cell": {"a": 4.91, "b": 8.521, "c": 9.537}, "sites": [["Ba", "4c", 0.2262, 0.25, 0], ["Cu", "4d", 0.256, 0.5868, 0.25], ["C", "4d", 0.2908, 0.9165, 0.25], ["O", "4d", 0.1185, 0.803, 0.25], ["O", "4d", 0.2105, 0.0577, 0.25], ["O", "4d", 0.4509, 0.3847, 0.25], ["F", "8e", 0.2605, 0.5854, 0.0495]], "relaxed_in": "r²SCAN", "starting_structure": "a measured one from the Crystallography Open Database"}, "ground_state": {"method": "r²SCAN", "program": "dft", "energy_above_hull_meV_per_atom": 0, "magnetic_order": "ferromagnetic", "kind_of_order_is_decided_in_this_method": false}, "notes_on_the_results": {"notes": ["Those differ slightly, which adds to the error of any difference between the runs, and can by itself fail a check.", "Of the sites that DFT relaxed, the cheapest is O1.", "Relaxing moves the nearest atom, C, by 0.34 Å inwards. The distances that shorten by 0.4 Å or more, to under 3.6 Å, are 1 C–Cu from 2.81 to 1.97 Å, 2 Ba–O from 4.14 to 3.26 Å, 1 Cu–O from 4.02 to 2.87 Å, 1 O–O from 3.57 to 2.80 Å, 2 C–F from 3.41 to 2.86 Å, 2 C–O from 3.92 to 3.40 Å and 3 more, which may include new bonds. One further O atom moves by 1.2 Å.", "The crystal's gap in r²SCAN is 1.23 eV, and the vacancy leaves 1.0 electrons in it, about 0.5 eV above the valence band. Further filled levels lie up to about 0.1 eV above the valence band.", "A learned potential (PET-OMat) gave DFT its first guesses, and found no other low minimum by pushing the atoms around this vacancy. Also relaxed: O3 from its first guess, 0.05 eV higher (its largest move is O's 1.63 Å, its shortest new contact is C–Cu at 1.95 Å and its highest filled level lies about 0.8 eV above the valence band); O1 from the undistorted crystal, 0.17 eV higher (its largest move is O's 0.92 Å, its shortest new contact is C–Cu at 2.00 Å and its highest filled level lies about 0.5 eV above the valence band); O3 from the undistorted crystal, 0.47 eV higher (its largest move is O's 0.58 Å, its shortest new contact is C–Cu at 2.02 Å and its highest filled level lies about 0.4 eV above the valence band). A further site was relaxed only with that potential, which can't rule out O2.", "The remaining notes are on the crystal's structure and ground state.", "The magnetic order is undecided, since the lowest states are too close to rank with confidence.", "Without a U, the gap in r²SCAN of a compound with moments on an open d shell can be several times too narrow."]}, "run_times": {"this_property": ["The learned potential PET-OMat, relaxations of a supercell with a vacancy (127 atoms, 3 defect positions): 3.3 min on 16 vCPUs (AMD EPYC).", "r²SCAN relaxation in a fixed cell, 2 runs (127 atoms, 4 k-points, spin-polarised): 25 min (12 steps) and 33 min (10 steps) on 16 vCPUs.", "r²SCAN single point, 5 runs (spin-polarised): from 52 s (32 atoms, 64 k-points) to 3.1 min (127 atoms, 16 k-points) on 16 vCPUs (Intel Xeon), summing to 9.3 min.", "r²SCAN single point (32 atoms, 16 k-points, spin-polarised): 24 s on 4 vCPUs (Intel Xeon).", "r²SCAN relaxation in a fixed cell, 3 runs (4 k-points, spin-polarised): from 87 s (128 atoms, 6 steps) to 6.2 min (127 atoms, 10 steps) on 16 vCPUs (Intel Xeon), summing to 10 min.", "Together these used 21 vCPU-hours.", "Its runs, timed or not, include those on the perfect crystal, but not any shared ones behind its element's energy."]}}